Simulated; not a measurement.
{"reaction": "TaF5 + NH3 → TaF4(NH2) + HF", "what": "Exchange of F in tantalum pentafluoride with NH3, in the gas", "ligands": {"NH2": "amido"}, "about": "Each species is calculated as one uncharged molecule in vacuum, in its lowest form found, whatever its form in a real solid, liquid or vapour. Molecules are chosen to fill series, and some have never been made.", "series": ["Exchange of F in MF5 with NH3, in the gas", "Exchange of X in TaX5 with NH3, in the gas", "Exchange of F in TaF5 with a co-reactant, in the gas"], "method": {"program": "The DFT code, in Gaussian basis sets, with all electrons and scalar relativity (X2C).", "structures": "Shapes, conformers and spins were searched with the learned potential OrbMol-v2. The lowest few of each spin were then relaxed in PBE0-D3(BJ), which also gave the harmonic vibrations. That used x2c-TZVPPall on C and H, and the energies' basis on other atoms.", "energies": "Single points on those structures, each with a search for lower electronic states, in x2c-TZVPPall (quadruple zeta from K on) with added diffuse functions, and with no counterpoise correction. Open shells are unrestricted, and so is a singlet where that lowers it. Each species has the spin that is lowest in ωB97M-V, which is the main method. ωB97M(2) is a double hybrid.", "CCSD(T)": "On restricted Hartree–Fock orbitals, in x2c-TZVPPall, plus MP2's change on going to x2c-QZVPPall with added diffuse functions. Hf to Hg instead have cc-pwCVTZ-PP and cc-pwCVQZ-PP, with core potentials. The valence is correlated, with any shells just under it, and the rest is frozen. It isn't extrapolated to a complete basis.", "thermal_terms": "An ideal gas at 1 bar, of rigid rotors with PBE0-D3(BJ)'s unscaled harmonic vibrations. The entropy of modes under about 100 cm⁻¹ is damped by Grimme's formula. Only one conformer counts, so entropies and free energies of floppy molecules are rough. All the methods share these terms, and the spin–orbit shift.", "charges_and_bond_orders": "Intrinsic charges and spin populations come from the DFT code's own form of intrinsic atomic orbitals, and bond orders are Wiberg–Mayer indices in similar orbitals.", "spin_orbit_coupling": "Its shift is that of self-consistent two-component PBE0, in a triple-zeta basis with spin–orbit core potentials on heavy atoms. A light degenerate radical has its first-order lowering instead, and a free F, Cl or Br atom has its hydride's shift plus that lowering (an atom's from the DFT code's built-in PBE atom)."}, "check_against_measurements": "This reaction counts as unchecked, as the check had too few cases like it. On 30 measured exchange enthalpies (nearly all the mean, per ligand, of replacing all of a centre's halides, methyls or hydrides with HF or water), ωB97M-V is off by a mean of 5 kJ/mol (11%), and passes the marks that were set beforehand.", "check_of_the_search": "Of 139 random reactions that were searched again, with 2.5 times the effort and other random starts, 0 of 263 species and 2 of 32 saddles came out over 4 kJ/mol lower. The largest fall in a barrier was 41 kJ/mol (13%). The reaction enthalpies moved by a mean of 0.1 kJ/mol (0.04%). That leaves out 1 whose repeat hadn't ended.", "products_less_reactants": {"enthalpy_at_298_K_kJ_per_mol": {"ωB97M-V": 52.9, "PBE0-D3(BJ)": 51.0, "r²SCAN-D4": 60.9, "ωB97M(2)": 51.3, "CCSD(T)": 52.6}, "agreement": "The 5 values agree on its sign. They span 10 kJ/mol, or 19% of ωB97M-V's.", "its_parts_kJ_per_mol": {"ωB97M-V electronic energy": 56.6, "spin–orbit shift": -0.2, "PBE0-D3(BJ) zero-point energy": -4.0, "heating to 298 K": 0.5}, "PBE0-D3(BJ)_entropy_at_298_K_J_per_mol_K": -1, "ωB97M-V_Gibbs_energy_at_1_bar_kJ_per_mol": {"298 K": 53, "500 K": 52, "700 K": 51}, "D3(BJ)_dispersion's_part_of_PBE0's_value_kJ_per_mol": -3.0}, "barrier": {"path": "One step, in the reactant's spin, in which one molecule of the co-reactant binds to the centre, and passes a hydrogen to the leaving ligand's donor atom. No other mechanism was searched, and one may be faster. Any complex of the two reactants isn't calculated here. Where a Lewis acid meets a base such as NH3 or H2O, the barrier from their complex can be higher by 100 kJ/mol or more.", "search": "It's the lowest found in 16 tries with the learned potential OrbMol-v2, refined in PBE0-D3(BJ). It was followed downhill to both sides in PBE0-D3(BJ) too. ", "check_against_measurements": "This kind of step is unchecked, as the check had no such case. A check on 9 measured activation energies (of β-hydride elimination from alkyls of B, Al and Ga, and of the decay of SiH4, Si2H6 and GeH4) missed its marks, as only 5 gave a saddle in PBE0. With ωB97M-V added for such saddles, 9 of the same cases give one, and ωB97M-V is off by a mean of 10 kJ/mol (6.3%), and most on Si2H6, whose saddle lies under its products. Its changes between like molecules are 83% off, and too few are clear for a verdict.", "notes": ["In enthalpy the saddle lies below the separate products, so parting those takes more than this barrier."], "from_the_separate_reactants_to_the_saddle_without_tunnelling": {"enthalpy_at_298_K_kJ_per_mol": {"ωB97M-V": 43.4, "PBE0-D3(BJ)": 39.9, "r²SCAN-D4": 45.3, "ωB97M(2)": 41.8, "CCSD(T)": 45.5}, "agreement": "The 5 values agree on its sign. They span 6 kJ/mol, or 13% of ωB97M-V's.", "its_parts_kJ_per_mol": {"ωB97M-V electronic energy": 43.7, "spin–orbit shift": -0.2, "PBE0-D3(BJ) zero-point energy": 4.4, "heating to 298 K": -4.5}, "PBE0-D3(BJ)_entropy_at_298_K_J_per_mol_K": -140, "ωB97M-V_Gibbs_energy_at_1_bar_kJ_per_mol": {"298 K": 85, "500 K": 114, "700 K": 142}, "D3(BJ)_dispersion's_part_of_PBE0's_value_kJ_per_mol": -7.3}, "saddle_in_PBE0-D3(BJ)": {"imaginary_wavenumber_cm⁻¹": 81, "breaking": [{"bond": "N–H", "length_Å": 1.769, "order": 0.15}, {"bond": "Ta–F", "length_Å": 3.002, "order": 0.06}], "forming": [{"bond": "F–H", "length_Å": 0.948, "order": 0.62}, {"bond": "Ta–N", "length_Å": 2.001, "order": 0.93}], "moving_hydrogen's_intrinsic_charge_e": 0.45, "centre's_intrinsic_charge_e": 2.17, "atoms_Å": "Ta 0.000 0.000 0.000; F 0.826 0.022 1.679; F -0.673 0.378 -1.705; F -1.228 2.613 0.822; F -1.680 -0.283 0.714; F 0.859 -1.534 -0.542; N 1.001 1.713 -0.263; H -0.362 2.598 0.436; H 1.768 1.964 0.344; H 1.092 2.125 -1.180"}}, "rates": {"method": "Transition-state theory for this one path, with no tunnelling or recrossing, for a free precursor molecule in 100 Pa of the co-reactant. It's capped where the step or its reverse would outrun the collisions of hard spheres 5 Å across. Where the two bind by over about 90 kJ/mol, most of the precursor can be held as their complex, and reacts more slowly than this. It's the forward rate alone, in the high-pressure limit, so a small molecule at a reactor's pressure can be far slower, and a surface far faster. The rates aren't checked against measurements, and an error of 10 kJ/mol changes one 8-fold at 300 °C. The methods share their entropies, whose error can be tenfold too, and isn't in the spread.", "200 °C": {"log10_of_the_rate_per_s": {"ωB97M-V": -2.2, "PBE0-D3(BJ)": -1.8, "r²SCAN-D4": -2.4, "ωB97M(2)": -2.0, "CCSD(T)": -2.4}, "spread_across_methods_in_powers_of_ten": 0.6, "in_ωB97M-V": {"set_by": "the saddle", "ΔH_kJ_per_mol": 44, "log10_of_the_prefactor_of_exp(−ΔH/RT)_per_s": 2.7}}, "300 °C": {"log10_of_the_rate_per_s": {"ωB97M-V": -1.2, "PBE0-D3(BJ)": -0.9, "r²SCAN-D4": -1.4, "ωB97M(2)": -1.1, "CCSD(T)": -1.4}, "spread_across_methods_in_powers_of_ten": 0.5, "in_ωB97M-V": {"set_by": "the saddle", "ΔH_kJ_per_mol": 45, "log10_of_the_prefactor_of_exp(−ΔH/RT)_per_s": 2.9}}, "400 °C": {"log10_of_the_rate_per_s": {"ωB97M-V": -0.6, "PBE0-D3(BJ)": -0.3, "r²SCAN-D4": -0.7, "ωB97M(2)": -0.5, "CCSD(T)": -0.8}, "spread_across_methods_in_powers_of_ten": 0.4, "in_ωB97M-V": {"set_by": "the saddle", "ΔH_kJ_per_mol": 46, "log10_of_the_prefactor_of_exp(−ΔH/RT)_per_s": 3.0}}}, "species": [{"species": "TaF5", "name": "tantalum pentafluoride", "formula": "F5Ta", "spin": "singlet", "starts_relaxed": {"by the learned potential": 16, "by DFT, until clearly higher": 3}, "in_PBE0-D3(BJ)": {"bonds_to_the_centre": [{"ligand": "F", "count": 2, "distances_Å": {"Ta–F": 1.873}, "bond_order": 0.8, "relaxed_force_constant_N_per_m": 454, "ligand's_intrinsic_charge_e": -0.48}, {"ligand": "F", "count": 3, "distances_Å": {"Ta–F": 1.839}, "bond_order": 0.87, "relaxed_force_constant_N_per_m": 495, "ligand's_intrinsic_charge_e": -0.44}], "angles_degrees": {"F–Ta–F": [90, 120, 180]}, "centre's_charge_e": {"intrinsic": 2.27, "Bader": 3.25}, "dipole_moment_D": 0.01, "highest_filled_level_eV": -12.26, "orbital_gap_eV": 9.85, "zero_point_energy_kJ_per_mol": 29.5, "entropy_at_298_K_J_per_mol_K": 350, "strongest_harmonic_infrared_bands_[cm⁻¹,km/mol]": [[105, 9], [208, 47], [241, 27], [664, 292], [715, 344]], "atoms_Å": "Ta 0.000 0.000 0.000; F 1.099 0.159 1.508; F -1.099 -0.156 -1.509; F -0.525 1.751 0.200; F -0.945 -1.343 0.828; F 1.469 -0.407 -1.029"}}, {"species": "NH3", "name": "ammonia", "formula": "H3N", "smiles": "N", "spin": "singlet"}, {"species": "TaF4(NH2)", "name": "amidotetrafluorotantalum", "formula": "H2F4NTa", "spin": "singlet", "starts_relaxed": {"by the learned potential": 24, "by DFT, until clearly higher": 3}, "in_PBE0-D3(BJ)": {"bonds_to_the_centre": [{"ligand": "F", "count": 2, "distances_Å": {"Ta–F": 1.857}, "bond_order": 0.81, "relaxed_force_constant_N_per_m": 461, "ligand's_intrinsic_charge_e": -0.47}, {"ligand": "F", "count": 2, "distances_Å": {"Ta–F": 1.877}, "bond_order": 0.8, "relaxed_force_constant_N_per_m": 434, "ligand's_intrinsic_charge_e": -0.48}, {"ligand": "NH2", "count": 1, "distances_Å": {"Ta–N": 1.941}, "bond_order": 1.13, "relaxed_force_constant_N_per_m": 429, "ligand's_intrinsic_charge_e": -0.23}], "angles_degrees": {"F–Ta–F": [92, 122, 173], "F–Ta–N": [86, 119]}, "centre's_charge_e": {"intrinsic": 2.13, "Bader": 3.14}, "dipole_moment_D": 2.4, "highest_filled_level_eV": -8.99, "orbital_gap_eV": 6.77, "zero_point_energy_kJ_per_mol": 91.3, "entropy_at_298_K_J_per_mol_K": 368, "strongest_harmonic_infrared_bands_[cm⁻¹,km/mol]": [[473, 197], [636, 172], [691, 320], [702, 125], [3592, 80]], "atoms_Å": "Ta 0.000 0.000 0.000; F 1.666 -0.717 -0.400; F -0.876 -1.330 -0.994; F -0.937 -0.453 1.539; F 0.779 1.485 0.843; N -0.790 1.270 -1.237; H -1.391 1.004 -2.002; H -0.647 2.266 -1.178"}}, {"species": "HF", "name": "hydrogen fluoride", "formula": "HF", "smiles": "F", "spin": "singlet"}], "run_times": ["search over shapes, conformers and spins, with the learned potential OrbMol-v2, 4 runs (2 to 8 atoms): 10 to 29 s each on 4 vCPUs (AMD EPYC).", "PBE0-D3(BJ) relaxations and vibrations, in the DFT code, 4 runs (2 to 8 atoms): 4 to 524 s each on 4 vCPUs (AMD EPYC).", "single points in four functionals, with PBE0's charges and bond orders, in the DFT code, 4 runs (2 to 8 atoms): 9 to 87 s each on 4 vCPUs (AMD EPYC).", "PBE0 single points without and with spin–orbit coupling, in the DFT code, 5 runs (2 to 10 atoms): 3 to 8 s each on 4 vCPUs (AMD EPYC).", "CCSD(T) in a triple-zeta basis, and MP2 in a quadruple-zeta one, in the DFT code, 3 runs (6 to 10 atoms): 29 to 94 s each on 16 vCPUs (AMD EPYC).", "CCSD(T) in a triple-zeta basis, and MP2 in a quadruple-zeta one, in the DFT code, 2 runs (2 to 4 atoms): 3 s each on 4 vCPUs (AMD EPYC).", "search for the saddle point, with the learned potential OrbMol-v2 (10 atoms): 89 s on 4 vCPUs (AMD EPYC).", "PBE0-D3(BJ) saddle search and vibrations, in the DFT code (10 atoms): 345 s on 8 vCPUs (AMD EPYC).", "single points in four functionals, with PBE0's charges and bond orders, in the DFT code (10 atoms): 50 s on 8 vCPUs (AMD EPYC)."]}